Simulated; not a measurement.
{"formula": "C8H6MoO3", "space_group": "P2_1/c", "property": "orbital make-up of the electronic states", "method": {"name": "r²SCAN+rVV10, with Löwdin's projections of the states", "program": "our DFT code", "known_error": "In our tests on 61 crystals, our DFT code and VASP agreed within 0.05 eV on a centre and 1 point on a share nine times in ten, but another choice of orbitals often changes a share by 10 to 60% of itself, and typically moves a centre by 0.1 eV, or by 0.3 for an early metal's d and 0.7 for a metal's p."}, "notes": ["Our DFT code projects the states on free atoms' orbitals, made orthogonal by Löwdin's method, and our own script averages over energy, so counts and shares are approximate.", "A shell's centre is the mean energy of the middle 80% of its filled states, over all its element's atoms, and its marks are the means around their 10% and 90% points. Its count includes its share of the bonds, so a formally empty shell has one too.", "What a shell has below the lowest energy that is counted, as in the 2s bands of N, O and F, is left out, so its count can be short.", "Energies are from the valence-band top, and states are counted down to −12 eV. A shell may have gaps between its marks, so its centre is a mean and needn't be a level. Weight in a distant band can pull a mark far out, and the centre too.", "The shares of the highest filled and the lowest empty state are means over any states that are degenerate with them. Those within 0.3 eV can differ, since a flatter band nearby can outweigh that state.", "The rest of the states lies in shells that aren't named, such as most elements' outer s, or in no orbital, as between the atoms. Most metals' empty p shells aren't projected on, so their neighbours' counts and shares take in part of that weight.", "The remaining notes are on the crystal's structure and ground state.", "In a crystal of molecules, the gap in r²SCAN+rVV10 was typically 35 to 45% narrower than by G₀W₀ in our tests."], "structure": {"cell": {"a": 10.948, "b": 7.496, "c": 11.315, "beta": 118.12}, "sites": [["Mo", "4e", 0.2363, 0.006, 0.2329], ["H", "4e", 0.1723, 0.6071, 0.1714], ["H", "4e", 0.1967, 0.6977, 0.4842], ["H", "4e", 0.2293, 0.008, 0.3808], ["H", "4e", 0.3885, 0.6837, 0.4103], ["H", "4e", 0.4288, 0.4992, 0.609], ["H", "4e", 0.4522, 0.0736, 0.6279], ["C", "4e", 0.0509, 0.5136, 0.7189], ["C", "4e", 0.1429, 0.1951, 0.0976], ["C", "4e", 0.2546, 0.6997, 0.1891], ["C", "4e", 0.2669, 0.6962, 0.5905], ["C", "4e", 0.3114, 0.2192, 0.3432], ["C", "4e", 0.3687, 0.7592, 0.8155], ["C", "4e", 0.3898, 0.591, 0.6563], ["C", "4e", 0.4527, 0.6307, 0.7954], ["O", "4e", 0.0563, 0.0288, 0.7859], ["O", "4e", 0.0897, 0.1914, 0.5216], ["O", "4e", 0.3573, 0.1574, 0.9112]], "relaxed_in": "r²SCAN+rVV10", "starting_structure": "a measured one from the Crystallography Open Database"}, "values": {"filled_shells": {"Mo 4d": {"electrons_per_atom": 5.1, "centre_eV": -2.14, "lower_mark_eV": -6.5, "upper_mark_eV": -0.1}, "H 1s": {"electrons_per_atom": 0.7, "centre_eV": -5.74, "lower_mark_eV": -8.9, "upper_mark_eV": -2.4}, "C 2p": {"electrons_per_atom": 2.6, "centre_eV": -4.91, "lower_mark_eV": -8.5, "upper_mark_eV": -1.3}, "O 2p": {"electrons_per_atom": 4.4, "centre_eV": -5.9, "lower_mark_eV": -8.7, "upper_mark_eV": -2.7}}, "shares_within_0.3_eV_of_the_valence_band_top_percent": {"Mo 4d": 56, "O 2p": 23, "C 2p": 18, "the rest": 2}, "shares_within_0.3_eV_of_the_conduction_band_bottom_percent": {"C 2p": 55, "O 2p": 20, "Mo 4d": 10, "H 1s": 6, "the rest": 8}, "shares_of_the_highest_filled_state_percent": {"Mo 4d": 57, "O 2p": 23, "C 2p": 16, "the rest": 3}, "shares_of_the_lowest_empty_state_percent": {"C 2p": 60, "O 2p": 22, "Mo 4d": 8, "H 1s": 1, "the rest": 9}}, "ground_state": {"method": "r²SCAN+rVV10", "program": "our DFT code", "energy_above_hull_meV_per_atom": 342, "magnetic_order": "none"}, "notes_on_the_results": {"notes": ["The remaining notes are on the crystal's structure and ground state.", "Its volume ends 6% smaller than in the measured structure from which it began. The calculation leaves out thermal and zero-point expansion."]}, "run_times": {"this_property": ["Our DFT code, r²SCAN+rVV10 single point with density of states (72 atoms, 36 k-points, 288-point k-mesh for the density of states): 2.2 min on 16 vCPUs (AMD EPYC)."]}}